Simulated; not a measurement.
{"formula": "BaCaCd2F8", "space_group": "Pmmm", "property": "relaxed structure and formation energy", "method": {"name": "r²SCAN", "program": "dft", "known_error": "On oxides and halides in our tests, it missed measured formation enthalpies by 0.07 eV per atom and volumes by 1% on average. Its competing phases and elements may have used any of our builds. Put on one zero, their energies agreed within 0.13 meV per atom in nine of ten, but about one magnetic run in fifty ended in another state."}, "notes": ["A learned potential took the relaxation's first steps, and DFT finished it. No distortion of lower symmetry was looked for, except any that an order of spins or orbitals brings, so the crystal may be unstable against one.", "The hull is built from a list of measured and predicted phases of these elements, in the same method. Most of those were relaxed by a learned potential and then loosely by DFT, which in a few left the potential's cell as it was.", "A label such as F1 counts that element's sites, in the structure's order.", "The formation energy is relative to bcc Ba, fcc Ca, hcp Cd and F₂ molecules.", "Our list of phases has no other structure of this formula, so none was compared.", "The gap of a halide in r²SCAN is typically 25 to 35% too narrow, by our tests."], "values": {"formation_energy_eV_per_atom": -3.295, "energy_above_hull_meV_per_atom": 59, "cohesive_energy_eV_per_atom": 4.4, "band_gap_eV": 4.74, "gap_is_direct": false, "least_direct_gap_eV": 4.91, "density_g_per_cm3": 5.22, "volume_Å3_per_atom": 14.71, "magnetic_order": "none", "dimensions_of_bonding": 3, "is_polar": false, "nearest_neighbours_Å": {"Ca–F": 2.34, "Cd–F": 2.35, "Ba–F": 2.55}, "neighbours": {"Ba": "8 F (4 at 2.55 and 4 at 2.61 Å) [BaF₈ cube]", "Ca": "8 F (4 at 2.34 and 4 at 2.43 Å) [CaF₈ cube]", "Cd": "8 F (2 at 2.35, 4 at 2.39 and 2 at 2.40 Å) [CdF₈ cube]", "F1": "2 Cd at 2.40 Å and 2 Ba at 2.55 Å", "F2": "2 Cd at 2.35 Å and 2 Ca at 2.43 Å", "F3": "1 Ca at 2.34 Å, 2 Cd at 2.39 Å and 1 Ba at 2.61 Å"}, "shortest_distances_of_other_pairs_Å": {"Cd–Cd": 3.72, "Ba–Ca": 3.92, "Ca–Cd": 3.92, "Ba–Ba": 3.98, "Ca–Ca": 3.98}, "lowest_mixture_of_other_formulas": [{"formula": "CdF2", "space_group": "Fm-3m", "share_of_atoms": 0.5, "formation_energy_eV_per_atom": -2.495, "structure_is_from": "the Materials Project"}, {"formula": "BaF2", "space_group": "Fm-3m", "share_of_atoms": 0.25, "formation_energy_eV_per_atom": -4.183, "structure_is_from": "the Materials Project"}, {"formula": "CaF2", "space_group": "Fm-3m", "share_of_atoms": 0.25, "formation_energy_eV_per_atom": -4.245, "structure_is_from": "the Materials Project"}], "energy_above_that_mixture_meV_per_atom": 59}, "structure": {"cell": {"a": 3.979, "b": 5.652, "c": 7.846}, "sites": [["Ba", "1a", 0, 0, 0], ["Ca", "1c", 0, 0, 0.5], ["Cd", "2t", 0.5, 0.5, 0.2629], ["F", "2o", 0.5, 0.283, 0], ["F", "2p", 0.5, 0.2455, 0.5], ["F", "4u", 0, 0.2658, 0.2716]], "relaxed_in": "r²SCAN", "before_relaxation": {"source": "a calculated one from the Alexandria database", "space_group": "Pmmm", "cell": {"a": 4.045, "b": 5.726, "c": 7.998}, "sites": [["Ba", "1a", 0, 0, 0], ["Ca", "1c", 0, 0, 0.5], ["Cd", "2t", 0.5, 0.5, 0.2645], ["F", "2o", 0.5, 0.2822, 0], ["F", "2p", 0.5, 0.2445, 0.5], ["F", "4u", 0, 0.2633, 0.2716]]}}, "notes_on_the_results": {"notes": ["Through its 8 F, Ba shares edges with 2 Ba, 2 Ca and 8 Cd. Through its 8 F, Ca shares edges with 2 Ba, 2 Ca and 8 Cd. Through its 8 F, Cd shares edges with 4 Ba, 4 Ca and 4 Cd.", "No moments survive from a start with parallel spins.", "The band gap is indirect, from the zone-boundary point k = (0.5, 0.5, 0) to Γ. The least direct gap lies at Γ. Here k is in the reciprocal axes of the conventional cell."]}, "run_times": {"relaxation_and_ground_state": ["The learned potential PET-MAD, first guess at the structure, which DFT may not use (12 atoms): 10 s on 4 vCPUs (AMD EPYC).", "r²SCAN single point, 2 runs (12 atoms): 16 s (48 k-points, spin-polarised) and 23 s (210 k-points) on 4 vCPUs (Intel Xeon).", "r²SCAN relaxation (12 atoms, 48 k-points, 4 steps): 13 s on 4 vCPUs (Intel Xeon).", "r²SCAN single point with band energies, 3 runs (12 atoms, 48 k-points): from 11 s (bands at 10 k-points) to 29 s (bands at 87 k-points) on 4 vCPUs (Intel Xeon), summing to 55 s.", "Together these used 7.8 vCPU-minutes."]}}